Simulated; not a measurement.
{"formula": "Ta4GaC3", "space_group": "P6_3/mmc", "property": "electron–phonon coupling and superconductivity", "method": {"name": "Harmonic phonons and their coupling to the electrons by linear response in r²SCAN, without spin–orbit coupling, and then the isotropic Eliashberg equations, with an assumed μ* of 0.13, the conventional value (arXiv:cond-mat/9604124), which we take at the phonons' root mean square energy", "program": "dft", "known_error": "In our tests on 39 superconductors it gave 0.3 to 5.5 times the measured transition temperature, and typically 1.3 times, on 20 its λ was typically 1.5 times the value inferred from experiment, and a few metals that hardly superconduct, or don't, got transitions of up to 12 K."}, "notes": ["The mesh of phonons stands for a supercell 13 Å wide. The electrons' smearing of 0.4 eV, with which the phonons were calculated, can hide a weak charge-density wave. For the sums over the Fermi surface, the phonons and their coupling were interpolated onto a much denser mesh.", "Spin–orbit coupling is left out, which may matter with Ta.", "Our own script gets the gap at 0 K, which is Δ and not 2Δ, from the isotropic transition by Mitrović's fit, the coherence length from that gap, and the penetration depth from λ and the plasma energy, as means over directions for a crystal without defects."], "caution": "Some of these results are doubtful; see the notes after them.", "structure": {"cell": {"a": 3.137, "c": 23.811}, "sites": [["Ta", "4e", 0, 0, 0.159], ["Ta", "4f", "1/3", "2/3", 0.0561], ["Ga", "2c", "1/3", "2/3", 0.25], ["C", "2a", 0, 0, 0], ["C", "4f", "1/3", "2/3", 0.6092]], "relaxed_in": "r²SCAN", "starting_structure": "a calculated one, made by putting other elements into a structure from the Materials Project or the Crystallography Open Database and relaxing it with the learned potential PET-OMat"}, "values": {"electron_phonon_coupling_lambda": 0.48, "lambda_by_the_element_that_moves": {"Ta": 0.31, "Ga": 0.06, "C": 0.1}, "three_lowest_branches_share_of_lambda_percent": 10, "most_strongly_coupled_share_of_the_zone_that_gives_half_of_lambda_percent": 43, "superconducting_temperature_K": 1.2, "superconducting_temperature_at_other_mu_star_K": {"0.10": 2.2, "0.16": 0.62}, "superconducting_temperature_anisotropic_K": 1.3, "superconducting_temperature_by_mcmillans_formula_K": 1.5, "superconducting_temperature_by_allen_and_dynes_formula_K": 1.5, "superconducting_gap_meV": 0.19, "gap_spread_percent": 32, "london_penetration_depth_nm": 60, "coherence_length_nm": 390, "sommerfeld_coefficient_with_phonon_enhancement_mJ_per_K2_per_mol_of_formula_units": 7.9, "states_of_both_spins_at_fermi_level_per_eV_per_atom": 0.28, "plasma_energy_eV": 4.0, "root_mean_square_fermi_speed_1e6_m_per_s": 0.52, "coupling_weighted_logarithmic_mean_phonon_energy_meV": 23, "coupling_weighted_root_mean_square_phonon_energy_meV": 40, "lambda_times_mean_square_phonon_energy_meV2": 740, "phonon_energy_below_which_half_of_lambda_lies_meV": 18, "highest_phonon_energy_meV": 85}, "ground_state": {"method": "r²SCAN", "program": "dft", "energy_above_hull_meV_per_atom": 0, "magnetic_order": "none"}, "notes_on_the_results": {"notes": ["The anisotropic transition temperature is from equations that let the gap vary over the Fermi surface, and follow the density of states away from the Fermi level. At a quarter of that temperature, the middle 90% of the states at the Fermi level have gaps of 0.16 to 0.22 meV, a spread of 32% of their mean.", "With an eighth of the points on the mesh for the Fermi surface, λ comes out within 1%, and the transition within 0.1 K. The full mesh's density of states is within 3% of the converged one. The phonons' own mesh wasn't refined. At q = (0, 0, 0.5) and q = (0.5, 0, 0.5) in the reciprocal axes of the cell that is given, where a distortion would double the primitive cell, the phonons are merely interpolated, so an instability there could be missed."]}, "run_times": {"this_property": ["r²SCAN single point, 2 runs (16 atoms): 6 s (64 k-points) and 15 s (768 k-points) on 4 vCPUs.", "r²SCAN relaxation (16 atoms, 288 k-points, 3 steps): 21 s on 4 vCPUs (Intel Xeon 6975P-C).", "r²SCAN DFPT electron–phonon coupling with its ground state, Boltzmann resistivity and Eliashberg equations (16 atoms, 432 k-points, 16-point q-mesh, 8,192-point fine k- and q-mesh): 72 min on 60 vCPUs (AMD EPYC).", "Together these used 73 vCPU-hours."]}}